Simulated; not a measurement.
{"formula": "La5Zn2Al", "space_group": "I4/mcm", "property": "electric field gradients and quadrupole couplings", "method": {"name": "r²SCAN", "program": "dft", "known_error": "These runs use the DFT code's usual PAW data, as the ground state did."}, "notes": ["The gradients are for atoms at rest. Vzz is the tensor's principal value of largest size. A coupling is the size of eQVzz/h, for the isotope's tabulated quadrupole moment Q (Stone, IAEA, INDC(NDS)-0833, 2021). A site's number counts its element's sites in the structure's order.", "The gradients are those of the magnetic state, whose order, uneven filling of the orbitals or slight distortion can give a site a gradient or an asymmetry that the structure's symmetry forbids. Where it makes a site's atoms differ, the largest is given. An NQR line leaves out the hyperfine field of that order, which would split it."], "caution": "Some of these results are doubtful; see the notes after them.", "structure": {"cell": {"a": 8.607, "c": 12.844}, "sites": [["La", "4c", 0, 0, 0], ["La", "16l", 0.1602, 0.6602, 0.1497], ["Zn", "8h", 0.3651, 0.8651, 0], ["Al", "4a", 0, 0, 0.25]], "relaxed_in": "r²SCAN", "starting_structure": "a calculated one from the Alexandria database"}, "values": {"sites": {"La1": {"Vzz_1e21_V_per_m2": 0.83, "asymmetry": 0.0, "isotope": "139La", "quadrupole_coupling_size_MHz": 4.16, "highest_NQR_line_MHz": 0.891}, "La2": {"Vzz_1e21_V_per_m2": 10.5, "asymmetry": 0.79, "isotope": "139La", "quadrupole_coupling_size_MHz": 52.2, "highest_NQR_line_MHz": 10.4}, "Zn": {"Vzz_1e21_V_per_m2": 2.9, "asymmetry": 0.17, "isotope": "67Zn", "quadrupole_coupling_size_MHz": 8.57, "highest_NQR_line_MHz": 2.56}, "Al": {"Vzz_1e21_V_per_m2": 0.08, "asymmetry": 0.0, "Vzz_axis": "along c (towards a neighbouring La)", "isotope": "27Al", "quadrupole_coupling_size_MHz": 0.27, "highest_NQR_line_MHz": 0.081}}}, "ground_state": {"method": "r²SCAN", "program": "dft", "energy_above_hull_meV_per_atom": 33, "magnetic_order": "ferromagnetic"}, "notes_on_the_results": {"notes": ["At Al, a coarser mesh of k-points changes the gradient by 31%.", "By Löwdin's projections in the DFT code, Al's p orbital along the axis of Vzz holds 0.75 electrons, and the two across it 0.80 each on average. These counts move charge from anions to cations, so they compare only between sites with like neighbours, and to about 0.03 electron. In our tests an imbalance of under 0.2 electron followed the gradient poorly.", "At La1, La2 and Zn, a coarser mesh of k-points may change the gradient by up to a quarter, or by 0.04 × 10²¹ V/m² where it is small.", "The remaining notes are on the crystal's structure and ground state.", "DFT often gives a metal weak moments that the real one lacks, so this one's may not be real."]}, "run_times": {"this_property": ["r²SCAN single point with electric field gradients (16 atoms, 432 k-points, spin-polarised): 5.5 min on 16 vCPUs (Intel Xeon).", "r²SCAN single point with electric field gradients on a coarser k-mesh as a check (16 atoms, 200 k-points, spin-polarised): 4.9 min on 4 vCPUs (Intel Xeon).", "r²SCAN single point, 2 runs (16 atoms, 200 k-points, spin-polarised): 70 to 71 s each on 16 vCPUs (AMD EPYC).", "Together these used 2.4 vCPU-hours."]}}